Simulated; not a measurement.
{"formula": "SrCa3V4O12", "space_group": "Pm", "property": "altermagnetism and spin splitting", "method": {"name": "r²SCAN+U (U = 1 eV on V)", "program": "dft", "known_error": "Its classing of a given order agreed with a second analysis for all 137 antiferromagnets in our tests, and r²SCAN overstated the largest splitting by 40% in the one metal that we set against photoemission (Yang et al., arXiv:2405.12575)."}, "notes": ["These values belong to the calculated collinear order, which may well not be the real one, and another order would have others.", "A mean splitting is over a k-mesh with points where symmetry allows no splitting, which in our tests made it typically 5% too low, and can hide most of a small one.", "The remaining notes are on the crystal's structure and ground state.", "r²SCAN+U can choose the wrong magnetic order, or give one to a crystal that really has none.", "A U can give moments to a compound with one d electron that really has none, as it does the metal SrVO₃, and VO₂, whose ions really pair."], "values": {"is_altermagnet": true, "largest_spin_moment_within_a_sphere_μB": 0.75, "wave_type": "d", "mean_splitting_in_the_top_1_eV_of_filled_states_eV": 0.006, "mean_splitting_in_the_bottom_1_eV_of_empty_states_eV": 0.007, "largest_splitting_in_those_filled_states_eV": 0.03, "is_clearly_below_other_sorts_of_order": null, "best_other_order_less_best_altermagnet_meV_per_magnetic_atom": 8.4}, "structure": {"cell": {"a": 5.313, "b": 7.741, "c": 5.336, "beta": 90.1}, "sites": [["Sr", "1a", 0.0023, 0, -0.0004], ["Ca", "1a", 0.491, 0, 0.5027], ["Ca", "1b", 0.0506, 0.5, 0.0054], ["Ca", "1b", 0.5456, 0.5, 0.5043], ["V", "2c", 0.0192, 0.2525, 0.5052], ["V", "2c", 0.5206, 0.2531, 0.0031], ["O", "1a", 0.042, 0, 0.463], ["O", "1a", 0.5144, 0, 0.0616], ["O", "1b", 0.518, 0.5, 0.9422], ["O", "1b", 0.9982, 0.5, 0.562], ["O", "2c", 0.2447, 0.2346, 0.7909], ["O", "2c", 0.294, 0.2843, 0.2927], ["O", "2c", 0.738, 0.2193, 0.7022], ["O", "2c", 0.7968, 0.2789, 0.2058]], "relaxed_in": "r²SCAN+U (U = 1 eV on V)", "starting_structure": "a calculated one from the Materials Project"}, "ground_state": {"method": "r²SCAN+U", "program": "dft", "energy_above_hull_meV_per_atom": 20, "magnetic_order": "antiferromagnetic"}, "notes_on_the_results": {"notes": ["In the calculated order, spins are parallel out to 3.78 Å, and opposed in all of the V2–V2 pairs at 3.82 Å and in all of the V1–V1 pairs at 3.83 Å. An element's sites are numbered as they come in the structure. The real crystal's pattern can be another.", "It is an altermagnet, of d-wave type. No translation or inversion takes one spin's atoms to the other's, but a mirror does. So the two spins' bands are split, with a sign that changes across two surfaces through Γ. Of the orders that were searched, the best that isn't an altermagnet lies 8.4 meV per V higher. That compares the best order of each sort on the structure and k-points of the search's rougher runs, and so leaves out what each gains by relaxing. An order that alternates from cell to cell is no altermagnet. For each of the 7 distinct ways to double the cell, the one that is most like this order was also run, with no atom moved from this order's own relaxed structure. The lowest of those, which alternates across the (010) planes, lies 19 meV per V higher. The energy that is given for the best other order counts the lowest of the doubled cells too.", "The splittings leave out spin–orbit coupling, and are between each band and the same band of the other spin at its k-point. The largest splitting found in the top 1 eV of the filled states is 0.030 eV, between −0.07 and −0.04 eV from the valence top, at a point near k = (0.36, 0.3, −0.07). Bands are paired in order of energy, which understates a splitting where they cross. Here k is in the reciprocal axes of the conventional cell."]}, "run_times": {"this_property": ["r²SCAN+U single point, 8 runs (spin-polarised): from 35 s (20 atoms, 96 k-points) to 68 s (40 atoms, 48 k-points) on 16 vCPUs, summing to 6.6 min."]}}